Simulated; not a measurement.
{"formula": "Ca7SiN6", "space_group": "Pbcn", "property": "relaxed structure and formation energy", "method": {"name": "r²SCAN", "program": "dft", "known_error": "On compounds other than oxides and halides in our tests, it missed measured formation enthalpies by 0.06 eV per atom and volumes by 1.6% on average. Its competing phases and elements may have used any of our builds. Put on one zero, their energies agreed within 0.13 meV per atom in nine of ten, but about one magnetic run in fifty ended in another state."}, "notes": ["A learned potential took the relaxation's first steps, and DFT finished it. No distortion of lower symmetry was looked for, except any that an order of spins or orbitals brings, so the crystal may be unstable against one.", "The hull is built from a list of measured and predicted phases of these elements, in the same method. Most of those were relaxed by a learned potential and then loosely by DFT, which in a few left the potential's cell as it was.", "A label such as Ca1 counts that element's sites, in the structure's order.", "The formation energy is relative to fcc Ca, diamond Si and N₂ molecules.", "Our list of phases has no other structure of this formula, so none was compared.", "The relaxed crystal is itself among the listed phases, one from the Materials Project.", "The gap in r²SCAN is typically 20 to 30% too narrow, by our tests."], "structure": {"cell": {"a": 10.728, "b": 6.132, "c": 12.922}, "sites": [["Ca", "4c", 0, 0.059, 0.25], ["Ca", "8d", 0.0389, 0.2355, 0.5212], ["Ca", "8d", 0.2047, 0.3888, 0.1212], ["Ca", "8d", 0.2269, 0.3555, 0.8745], ["Si", "4c", 0, 0.5684, 0.25], ["N", "8d", 0.0455, 0.4009, 0.3548], ["N", "8d", 0.1262, 0.2624, 0.7095], ["N", "8d", 0.1667, 0.0924, 0.997]], "relaxed_in": "r²SCAN", "before_relaxation": {"source": "a calculated one from the Materials Project", "space_group": "Pbcn", "cell": {"a": 10.816, "b": 6.176, "c": 12.996}, "sites": [["Ca", "4c", 0, 0.0569, 0.25], ["Ca", "8d", 0.0384, 0.2353, 0.5203], ["Ca", "8d", 0.2057, 0.3883, 0.1215], ["Ca", "8d", 0.2256, 0.3561, 0.8747], ["Si", "4c", 0, 0.5671, 0.25], ["N", "8d", 0.0454, 0.3998, 0.3551], ["N", "8d", 0.1261, 0.2635, 0.7091], ["N", "8d", 0.1666, 0.0922, 0.9967]]}}, "values": {"formation_energy_eV_per_atom": -1.161, "energy_above_hull_meV_per_atom": 0, "cohesive_energy_eV_per_atom": 4.59, "band_gap_eV": 2.35, "gap_is_direct": true, "least_direct_gap_eV": 2.35, "density_g_per_cm3": 3.07, "volume_Å3_per_atom": 15.18, "magnetic_order": "none", "dimensions_of_bonding": 3, "is_polar": false, "nearest_neighbours_Å": {"Si–N": 1.77, "Ca–N": 2.34}, "neighbours": {"Ca1": "4 N (2 at 2.45 and 2 at 2.54 Å) [CaN₄, with angles of 69, 73, 131 and 132°]", "Ca2": "5 N at 2.38 to 2.89 Å [1 more N at 3.34 Å]", "Ca3": "5 N at 2.34 to 2.70 Å", "Ca4": "5 N (4 at 2.35 to 2.47 and 1 at 2.92 Å) [distorted CaN₅ square pyramid]", "Si": "4 N (2 at 1.77 and 2 at 1.78 Å) [SiN₄ tetrahedron]", "N1": "1 Si at 1.77 Å and 6 Ca at 2.38 to 2.92 Å", "N2": "1 Si at 1.78 Å and 5 Ca at 2.34 to 2.61 Å", "N3": "6 Ca at 2.35 to 2.46 Å"}, "shortest_distances_of_other_pairs_Å": {"Ca–Si": 2.95, "Ca–Ca": 3.06}, "lowest_mixture_of_other_formulas": [{"formula": "Ca4SiN4", "space_group": "P2_1/c", "share_of_atoms": 0.643, "formation_energy_eV_per_atom": -1.258, "structure_is_from": "the Materials Project"}, {"formula": "Ca3N2", "space_group": "Ia-3", "share_of_atoms": 0.357, "formation_energy_eV_per_atom": -0.953, "structure_is_from": "the Materials Project"}], "energy_above_that_mixture_meV_per_atom": -12}, "notes_on_the_results": {"notes": ["Through its 4 to 5 N, each Ca shares edges with 0 to 7 Ca and 1 to 2 Si, and corners with 10 to 18 Ca (Ca–N–Ca 76 to 169°) and 0 to 1 Si. Through its 4 N, Si shares edges with 8 Ca, and corners with 6 Ca.", "No moments survive from a start with parallel spins.", "The band gap is direct, at Γ."]}, "run_times": {"relaxation_and_ground_state": ["The learned potential PET-MAD, first guess at the structure, which DFT may not use (56 atoms): 13 s on 4 vCPUs (AMD EPYC).", "r²SCAN single point, 2 runs (56 atoms): 47 s (12 k-points, spin-polarised) and 67 s (54 k-points) on 4 vCPUs (Intel Xeon 6975P-C).", "r²SCAN relaxation (56 atoms, 12 k-points, 4 steps): 17 s on 16 vCPUs (AMD EPYC).", "r²SCAN single point with band energies, 2 runs (56 atoms, 12 k-points): 16 s (bands at 4 k-points) and 38 s (bands at 39 k-points) on 16 vCPUs (AMD EPYC).", "Together these used 27 vCPU-minutes."]}}